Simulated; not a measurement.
{"formula": "Hf6FeZn2", "space_group": "P-62m", "property": "relaxed structure and formation energy", "method": {"name": "r²SCAN", "program": "dft", "known_error": "On magnetic metals in our tests, it missed measured formation enthalpies by 0.08 eV per atom and volumes by 2% on average. Its competing phases and elements may have used any of our builds. Put on one zero, their energies agreed within 0.13 meV per atom in nine of ten, but about one magnetic run in fifty ended in another state."}, "notes": ["A learned potential took the relaxation's first steps, and DFT finished it. No distortion of lower symmetry was looked for, except any that an order of spins or orbitals brings, so the crystal may be unstable against one.", "The values with spin–orbit coupling rest on a further run, with no atom moved and the spins started along c. All the others leave it out.", "The hull is built from a list of measured and predicted phases of these elements, in the same method. Most of those were relaxed by a learned potential and then loosely by DFT, which in a few left the potential's cell as it was.", "In our tests the cohesive energies of 22 transition metals missed by 0.4 eV per atom on average, and a compound carries its elements' errors in proportion.", "The states at the Fermi level are averaged over about 0.1 eV.", "A label such as Hf1 counts that element's sites, in the structure's order.", "The formation energy is relative to hcp Hf, ferromagnetic bcc Fe and hcp Zn.", "Our list of phases has no other structure of this formula, so none was compared.", "r²SCAN puts the magnetic metals Cr, Fe and Co too low in energy beside many of their compounds, so one that has been made can seem unstable, most of all where that element is among its competing phases. In our tests, the formation energies of CoSb, Co₂P, Zr₂Co, HfCo₂, FeGe, FeSi and Cr₃Si lay about 0.1 to 0.2 eV per atom above measured ones, but those of Pt's alloys with Cr or Fe (CrPt₃, FePt, FePt₃ and Fe₃Pt) lay about as far below.", "r²SCAN can give a metal moments that are too large, or that the real one lacks, and can choose the wrong order."], "values": {"formation_energy_eV_per_atom": -0.103, "energy_above_hull_meV_per_atom": 74, "cohesive_energy_eV_per_atom": 5.19, "band_gap_eV": 0.0, "states_at_fermi_level_per_eV_per_atom": 1.09, "unenhanced_sommerfeld_coefficient_mJ_per_K2_per_mol_of_atoms": 2.57, "density_g_per_cm3": 12.14, "volume_Å3_per_atom": 19.12, "magnetic_order": "antiferromagnetic", "kind_of_order_is_decided_in_this_method": true, "net_moment_μB_per_formula_unit": 0.0, "formation_energy_with_spin_orbit_eV_per_atom": -0.108, "band_gap_with_spin_orbit_eV": 0.0, "states_at_fermi_level_with_spin_orbit_per_eV_per_atom": 1.12, "dimensions_of_bonding": 3, "is_polar": false, "nearest_neighbours_Å": {"Hf–Fe": 2.56, "Hf–Zn": 2.9}, "neighbours": {"Hf1": "4 Zn at 2.90 Å, 1 Fe at 3.05 Å and 8 Hf (4 at 3.15, 2 at 3.19 and 2 at 3.32 Å)", "Hf2": "2 Fe at 2.56 Å (81° apart), 2 Zn at 2.94 Å and 10 Hf at 3.15 to 3.38 Å", "Fe": "9 Hf (6 at 2.56 and 3 at 3.05 Å)", "Zn": "9 Hf (6 at 2.90 and 3 at 2.94 Å) and 2 Zn at 3.32 Å"}, "shortest_distances_of_other_pairs_Å": {"Fe–Fe": 3.32}, "lowest_mixture_of_other_formulas": [{"formula": "Hf2Zn", "space_group": "I4/mmm", "share_of_atoms": 0.667, "formation_energy_eV_per_atom": -0.202, "structure_is_from": "the Materials Project"}, {"formula": "HfFe2", "space_group": "Fd-3m", "share_of_atoms": 0.167, "formation_energy_eV_per_atom": -0.256, "structure_is_from": "the Materials Project"}, {"formula": "Hf", "share_of_atoms": 0.167}], "energy_above_that_mixture_meV_per_atom": 74}, "structure": {"cell": {"a": 7.734, "c": 3.321}, "sites": [["Hf", "3f", 0.3948, 0, 0], ["Hf", "3g", 0.7474, 0, 0.5], ["Fe", "1a", 0, 0, 0], ["Zn", "2d", "1/3", "2/3", 0.5]], "relaxed_in": "r²SCAN", "before_relaxation": {"source": "a calculated one from the Alexandria database", "space_group": "P-62m", "cell": {"a": 7.832, "c": 3.252}, "sites": [["Hf", "3f", 0.3932, 0, 0], ["Hf", "3g", 0.7494, 0, 0.5], ["Fe", "1a", 0, 0, 0], ["Zn", "2d", "1/3", "2/3", 0.5]]}}, "run_times": {"relaxation_and_ground_state": ["The learned potential PET-OMat, first guess at the structure, which DFT may not use (9 atoms): 9 s on 4 vCPUs (AMD EPYC).", "r²SCAN single point, 9 runs (9 atoms): from 25 s (300 k-points, spin-polarised, light settings) to 2.3 min (735 k-points, spin-polarised) on 4 vCPUs, summing to 10 min.", "r²SCAN single point, 11 runs (spin-polarised): from 26 s (18 atoms, 150 k-points, light settings) to 5.5 min (36 atoms, 144 k-points, light settings) on 16 vCPUs (AMD EPYC), summing to 21 min.", "r²SCAN relaxation, 2 runs (spin-polarised): 34 s (9 atoms, 300 k-points, 6 steps) and 2.1 min (18 atoms, 165 k-points, 5 steps) on 16 vCPUs (AMD EPYC).", "r²SCAN single point with band energies (18 atoms, 360 k-points, bands at 144 k-points, spin-polarised): 3.8 min on 16 vCPUs (AMD EPYC).", "r²SCAN single point with density of states (18 atoms, 72 k-points, 576-point k-mesh for the density of states, spin-polarised): 1.7 min on 16 vCPUs (AMD EPYC).", "r²SCAN+SOC single point with density of states (18 atoms, 72 k-points, 576-point k-mesh for the density of states): 5.1 min on 16 vCPUs (AMD EPYC).", "Together these used 9.8 vCPU-hours."]}}